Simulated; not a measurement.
{"formula": "Cs2UI4Br2", "space_group": "P-1", "property": "Bader charges", "method": {"name": "r²SCAN+U (U = 1 eV on uranium), with Bader's analysis of the density", "program": "our DFT code", "known_error": "In our tests on over 100 crystals, our DFT code's and VASP's mean charges of an element differed by 0.01 e in the median, and by about 0.3 e at most, in perchlorates, where our DFT code's match a calculation with all the electrons."}, "notes": ["A Bader charge is not an oxidation state: in a salt it's usually smaller, and in an alloy it also counts how the atoms share the space.", "Our own script averages the atoms' charges, and gives any maximum of the density on a bond between two like atoms of a non-metal or metalloid to those atoms.", "The values leave out spin–orbit coupling.", "The remaining notes are on the crystal's structure and ground state.", "The ground state's moments on uranium are the spins alone, without the orbital moments that spin–orbit coupling brings. The real moments on uranium, and their order, may be quite different, or they may vanish.", "An order of f orbitals can distort a crystal far more here than it really does.", "In our tests on UO₂, CeO₂ and CeF₃, the gap in r²SCAN+U was about 1 to 3 eV too narrow (against the measured gaps in Chen and Kaltsoyannis, J. Phys. Chem. C 126, 11426, 2022; Lukens et al., Chemical Science, 2023; and Itoh et al., Journal of Luminescence, 2009).", "With spin–orbit coupling a gap in r²SCAN+U is usually too narrow, so it needn't be nearer the real one than the gap without.", "r²SCAN+U can choose the wrong magnetic order, or give one to a crystal that really has none."], "caution": "The crystal's structure or ground state is in some doubt; see the notes after the results.", "structure": {"cell": {"a": 6.902, "b": 8.14, "c": 8.223, "alpha": 62.86, "beta": 85.55, "gamma": 85.17}, "sites": [["Cs", "2i", 0.2762, 0.3256, 0.3536], ["U", "1a", 0, 0, 0], ["I", "2i", 0.2132, 0.3525, 0.8576], ["I", "2i", 0.2243, 0.83, 0.3522], ["Br", "2i", 0.2788, 0.8591, 0.8337]], "relaxed_in": "r²SCAN+U (U = 1 eV on uranium)", "starting_structure": "a calculated one from the Alexandria database"}, "values": {"mean_charges_e": {"Cs": 0.86, "U": 2.12, "I": -0.64, "Br": -0.64}, "mean_basin_volumes_Å3": {"Cs": 42.5, "U": 21.2, "I": 54.0, "Br": 42.6}}, "ground_state": {"method": "r²SCAN+U", "program": "our DFT code", "energy_above_hull_meV_per_atom": 10, "magnetic_order": "ferromagnetic", "kind_of_order_is_decided_in_this_method": false}, "notes_on_the_results": {"notes": ["The remaining notes are on the crystal's structure and ground state.", "The crystal's relaxation began in space group C2/m with 9 atoms in the primitive cell, and didn't keep that symmetry.", "The magnetic order is undecided, since the lowest states are too close to rank with confidence.", "The gap depends on the order: in r²SCAN+U and on the same k-points, another state, with opposed spins and no net moment, has a gap that is 0.14 eV wider."]}, "run_times": {"this_property": ["Our DFT code, r²SCAN+U single point with Bader charges (9 atoms, 120 k-points, spin-polarised): 1.9 min on 16 vCPUs (Intel Xeon)."]}}